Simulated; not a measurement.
{"material": "CuZn(110) on V-ended V₃Si(001) (A15 structure)", "family": "metal films on silicides and a germanide", "design": {"metal": "CuZn(110)", "substrate": "V3Si(001):V"}, "interface": "CuZn(110) on V-ended V₃Si(001) (A15 structure)", "metal_structure": "caesium chloride", "model": "A clean film on a clean face, at 0 K. It is strained to a common cell with at least six of its atoms to a layer, and never to a smaller one or a multiple of that, even where the two lattices match, so it usually meets the face at many different sites. The work of adhesion is the work to part them, or twice the metal's surface energy if that is less. The contact angle follows from it by the Young–Dupré equation.", "method": "r²SCAN+rVV10 with PAW at 450 eV, in the DFT code. The learned potential PET-MAD searched for the face's reconstruction and the film's placing, and DFT relaxed the lowest that it found, with the ceramic's lower half held and the film's outer layers rigid. There is no dipole correction. Each material's crystal and surface energy, and an insulator's band edges, were calculated once beforehand, and aren't among this design's timed runs.", "check_against_measurements": {"summary": "No measurement of wetting was found for these crystals, so the values are unchecked. On insulating oxides and halides, the same method's changes were 0.73 J/m² off, against 0.84 for predicting none.", "properties": {}}, "warnings": ["This face's ending names its highest atoms, or an ionic crystal's highest cation, which needn't make up its whole outer plane.", "The film is perfectly ordered, and none of its elements is let gather at a face. Its contact angle is only formal."], "caution": "Some of these results are doubtful; see the notes after them.", "work_of_adhesion_J_per_m2": 3.23, "work_to_part_J_per_m2": 3.29, "work_to_part_before_sides_relax_J_per_m2": 4.28, "work_to_part_by_PET_MAD_J_per_m2": 2.83, "given_back_as_sides_relax_J_per_m2": {"film": 0.92, "ceramic": 0.07}, "contact_angle_degrees": 0, "metal_surface_energy_J_per_m2": 1.61, "ceramic_surface_energy_mean_of_both_faces_J_per_m2": 2.97, "first_layer_above_highest_ceramic_atom_angstrom": 1.31, "first_layer_to_nearest_ceramic_atom": {"Cu–V": {"least_angstrom": 2.31, "mean_angstrom": 2.57, "film_atoms": 11, "film_atoms_near_the_least": 9, "near_means_within_angstrom": 0.35}, "Cu–Si": {"least_angstrom": 2.42, "mean_angstrom": 3.16, "film_atoms": 11, "film_atoms_near_the_least": 6, "near_means_within_angstrom": 0.35}, "Zn–V": {"least_angstrom": 2.4, "mean_angstrom": 2.73, "film_atoms": 11, "film_atoms_near_the_least": 6, "near_means_within_angstrom": 0.35}, "Zn–Si": {"least_angstrom": 2.64, "mean_angstrom": 3.39, "film_atoms": 11, "film_atoms_near_the_least": 6, "near_means_within_angstrom": 0.35}}, "in_the_top_angstrom_of_a_cell_of_the_bare_face": "1 V", "area_angstrom2": 130.8, "film_principal_strains": [0.0274, -0.0313], "angle_as_laid_between_film_shortest_in_plane_bond_and_face_shortest_repeat_degrees": 9.5, "k_mesh": [3, 2, 1], "crystals": ["V₃Si is indexed in Pm-3n, with a = 4.668 Å, as DFT relaxed it. It started from the Crystallography Open Database's entry 2300555, which PET-MAD relaxed first.", "CuZn is indexed in Pm-3m, with a = 2.906 Å, as DFT relaxed it. It started from the Crystallography Open Database's entry 9008814, which PET-MAD relaxed first."], "structure_relaxed_by_PET_MAD": {"cell_angstrom": [[9.337, 0.0, 0.0], [0.0, 14.005, 0.0], [0.0, 0.0, 27.086]], "elements": ["V", "V", "V", "V", "V", "V", "V", "V", "V", "V", "V", "V", "Si", "Si", "Si", "Si", "Si", "Si", "V", "V", "V", "V", "V", "V", "V", "V", "V", "V", "V", "V", "V", "V", "V", "V", "V", "V", "Si", "Si", "Si", "Si", "Si", "Si", "V", "V", "V", "V", "V", "V", "V", "V", "V", "V", "V", "V", "V", "V", "V", "V", "V", "V", "Si", "Si", "Si", "Si", "Si", "Si", "V", "V", "V", "V", "V", "V", "V", "V", "V", "V", "V", "V", "V", "V", "V", "V", "V", "V", "Si", "Si", "Si", "Si", "Si", "Si", "V", "V", "V", "V", "V", "V", "Zn", "Zn", "Zn", "Zn", "Zn", "Zn", "Zn", "Zn", "Zn", "Zn", "Zn", "Cu", "Cu", "Cu", "Cu", "Cu", "Cu", "Cu", "Cu", "Cu", "Cu", "Cu", "Zn", "Zn", "Zn", "Zn", "Zn", "Zn", "Zn", "Zn", "Zn", "Zn", "Zn", "Cu", "Cu", "Cu", "Cu", "Cu", "Cu", "Cu", "Cu", "Cu", "Cu", "Cu", "Zn", "Zn", "Zn", "Zn", "Zn", "Zn", "Zn", "Zn", "Zn", "Zn", "Zn", "Cu", "Cu", "Cu", "Cu", "Cu", "Cu", "Cu", "Cu", "Cu", "Cu", "Cu", "Zn", "Zn", "Zn", "Zn", "Zn", "Zn", "Zn", "Zn", "Zn", "Zn", "Zn", "Cu", "Cu", "Cu", "Cu", "Cu", "Cu", "Cu", "Cu", "Cu", "Cu", "Cu"], "positions_angstrom": [[2.333, 3.515, 5.627], [2.333, 8.184, 5.627], [2.333, 12.852, 5.627], [7.002, 3.515, 5.627], [7.002, 8.184, 5.627], [7.002, 12.852, 5.627], [2.333, 1.152, 5.628], [2.333, 5.821, 5.628], [2.333, 10.489, 5.628], [7.002, 1.152, 5.628], [7.002, 5.821, 5.628], [7.002, 10.489, 5.628], [9.336, 0.0, 5.5], [9.336, 4.668, 5.5], [9.336, 9.337, 5.5], [4.667, 0.0, 5.5], [4.667, 4.668, 5.5], [4.667, 9.337, 5.5], [9.336, 2.334, 6.493], [9.336, 7.003, 6.493], [9.336, 11.671, 6.493], [4.667, 2.334, 6.493], [4.667, 7.003, 6.493], [4.667, 11.671, 6.493], [1.17, 14.005, 7.821], [1.17, 4.668, 7.821], [1.17, 9.337, 7.821], [5.839, 14.005, 7.821], [5.839, 4.668, 7.821], [5.839, 9.337, 7.821], [3.497, 14.005, 7.821], [3.497, 4.668, 7.821], [3.497, 9.336, 7.821], [8.165, 14.005, 7.821], [8.165, 4.668, 7.821], [8.165, 9.336, 7.821], [2.334, 2.334, 7.857], [2.334, 7.002, 7.857], [2.334, 11.671, 7.857], [7.002, 2.334, 7.857], [7.002, 7.002, 7.857], [7.002, 11.671, 7.857], [0.0, 2.334, 8.978], [0.0, 7.003, 8.978], [0.0, 11.671, 8.978], [4.668, 2.334, 8.978], [4.668, 7.003, 8.978], [4.668, 11.671, 8.978], [2.325, 3.496, 10.159], [2.334, 8.165, 10.156], [2.345, 12.838, 10.16], [6.994, 3.506, 10.162], [6.994, 8.173, 10.16], [7.006, 12.85, 10.16], [2.337, 1.16, 10.159], [2.323, 5.823, 10.16], [2.343, 10.5, 10.16], [7.003, 1.172, 10.16], [6.988, 5.833, 10.156], [7.001, 10.508, 10.156], [0.003, 0.002, 10.157], [-0.01, 4.668, 10.163], [-0.001, 9.334, 10.144], [4.672, -0.007, 10.17], [4.658, 4.671, 10.166], [4.667, 9.339, 10.152], [9.331, 2.335, 11.385], [9.322, 7.006, 11.393], [9.35, 11.671, 11.38], [4.663, 2.334, 11.388], [4.645, 6.999, 11.401], [4.692, 11.676, 11.418], [1.157, 13.983, 12.481], [1.095, 4.635, 12.529], [1.16, 9.331, 12.444], [5.813, 14.038, 12.515], [5.752, 4.686, 12.537], [5.797, 9.37, 12.474], [3.577, -0.019, 12.547], [3.508, 4.637, 12.496], [3.552, 9.311, 12.482], [8.23, 0.039, 12.501], [8.175, 4.686, 12.488], [8.188, 9.344, 12.448], [2.321, 2.314, 12.467], [2.315, 6.983, 12.45], [2.38, 11.664, 12.453], [6.994, 2.357, 12.475], [6.959, 7.004, 12.448], [7.012, 11.69, 12.453], [-0.012, 2.339, 13.62], [-0.043, 6.981, 13.62], [0.029, 11.686, 13.587], [4.65, 2.332, 13.597], [4.602, 6.96, 13.692], [4.728, 11.726, 13.741], [9.187, 18.747, 15.078], [9.375, 9.313, 14.856], [7.102, 10.523, 14.898], [9.439, 13.936, 15.048], [11.548, 17.511, 15.167], [11.679, 22.159, 14.841], [11.852, 12.868, 14.978], [14.08, 16.368, 15.986], [6.71, 19.836, 15.028], [14.033, 9.355, 14.958], [7.043, 15.162, 15.111], [6.95, 17.49, 14.677], [8.591, 21.247, 15.88], [6.856, 8.169, 14.55], [7.069, 12.86, 14.597], [9.246, 16.311, 15.926], [11.622, 19.817, 14.625], [9.962, 11.434, 15.843], [11.712, 15.21, 14.654], [13.841, 18.673, 15.03], [11.809, 10.52, 14.584], [14.123, 13.98, 15.072], [7.596, 16.965, 17.4], [9.892, 20.591, 17.575], [6.815, 21.846, 17.384], [8.591, 11.821, 17.576], [10.866, 15.505, 17.366], [12.257, 19.624, 17.218], [11.547, 10.585, 17.413], [13.061, 14.015, 17.354], [14.78, 18.616, 17.371], [13.869, 9.27, 17.502], [6.267, 12.819, 17.093], [7.752, 19.425, 17.383], [9.213, 9.235, 17.399], [6.666, 10.355, 17.429], [8.41, 14.403, 17.41], [10.099, 18.053, 17.446], [11.77, 22.086, 17.41], [10.784, 13.05, 17.448], [12.622, 17.256, 17.56], [13.945, 21.075, 16.189], [13.665, 11.559, 16.274], [5.916, 15.152, 17.563], [8.87, 18.901, 19.531], [10.568, 8.716, 19.531], [8.021, 9.989, 19.531], [9.719, 13.808, 19.531], [11.416, 17.628, 19.531], [13.114, 21.448, 19.531], [12.265, 12.535, 19.531], [13.963, 16.355, 19.531], [6.324, 20.174, 19.531], [14.812, 11.262, 19.531], [7.172, 15.082, 19.531], [6.748, 17.628, 19.531], [8.446, 21.448, 19.531], [5.899, 8.716, 19.531], [7.597, 12.535, 19.531], [9.294, 16.355, 19.531], [10.992, 20.175, 19.531], [10.143, 11.262, 19.531], [11.841, 15.082, 19.531], [13.538, 18.901, 19.531], [12.69, 9.989, 19.531], [14.387, 13.809, 19.531], [8.021, 16.992, 21.586], [9.719, 20.811, 21.586], [7.172, 22.084, 21.586], [8.87, 11.899, 21.586], [10.568, 15.718, 21.586], [12.265, 19.538, 21.586], [11.417, 10.626, 21.586], [13.114, 14.445, 21.586], [14.812, 18.265, 21.586], [13.963, 9.352, 21.586], [6.324, 13.172, 21.586], [7.597, 19.538, 21.586], [9.294, 9.352, 21.586], [6.748, 10.626, 21.586], [8.446, 14.445, 21.586], [10.143, 18.265, 21.586], [11.841, 22.084, 21.586], [10.992, 13.172, 21.586], [12.69, 16.992, 21.586], [14.387, 20.811, 21.586], [13.538, 11.899, 21.586], [5.899, 15.718, 21.586]]}, "structure_relaxed_by_DFT": {"cell_angstrom": [[9.337, 0.0, 0.0], [0.0, 14.005, 0.0], [0.0, 0.0, 27.086]], "elements": ["V", "V", "V", "V", "V", "V", "V", "V", "V", "V", "V", "V", "Si", "Si", "Si", "Si", "Si", "Si", "V", "V", "V", "V", "V", "V", "V", "V", "V", "V", "V", "V", "V", "V", "V", "V", "V", "V", "Si", "Si", "Si", "Si", "Si", "Si", "V", "V", "V", "V", "V", "V", "V", "V", "V", "V", "V", "V", "V", "V", "V", "V", "V", "V", "Si", "Si", "Si", "Si", "Si", "Si", "V", "V", "V", "V", "V", "V", "V", "V", "V", "V", "V", "V", "V", "V", "V", "V", "V", "V", "Si", "Si", "Si", "Si", "Si", "Si", "V", "V", "V", "V", "V", "V", "Zn", "Zn", "Zn", "Zn", "Zn", "Zn", "Zn", "Zn", "Zn", "Zn", "Zn", "Cu", "Cu", "Cu", "Cu", "Cu", "Cu", "Cu", "Cu", "Cu", "Cu", "Cu", "Zn", "Zn", "Zn", "Zn", "Zn", "Zn", "Zn", "Zn", "Zn", "Zn", "Zn", "Cu", "Cu", "Cu", "Cu", "Cu", "Cu", "Cu", "Cu", "Cu", "Cu", "Cu", "Zn", "Zn", "Zn", "Zn", "Zn", "Zn", "Zn", "Zn", "Zn", "Zn", "Zn", "Cu", "Cu", "Cu", "Cu", "Cu", "Cu", "Cu", "Cu", "Cu", "Cu", "Cu", "Zn", "Zn", "Zn", "Zn", "Zn", "Zn", "Zn", "Zn", "Zn", "Zn", "Zn", "Cu", "Cu", "Cu", "Cu", "Cu", "Cu", "Cu", "Cu", "Cu", "Cu", "Cu"], "positions_angstrom": [[2.333, 3.515, 5.627], [2.333, 8.184, 5.627], [2.333, 12.852, 5.627], [7.002, 3.515, 5.627], [7.002, 8.184, 5.627], [7.002, 12.852, 5.627], [2.333, 1.152, 5.628], [2.333, 5.821, 5.628], [2.333, 10.489, 5.628], [7.002, 1.152, 5.628], [7.002, 5.821, 5.628], [7.002, 10.489, 5.628], [9.336, 0.0, 5.5], [9.336, 4.668, 5.5], [9.336, 9.337, 5.5], [4.667, 0.0, 5.5], [4.667, 4.668, 5.5], [4.667, 9.337, 5.5], [9.336, 2.334, 6.493], [9.336, 7.003, 6.493], [9.336, 11.671, 6.493], [4.667, 2.334, 6.493], [4.667, 7.003, 6.493], [4.667, 11.671, 6.493], [1.17, 14.005, 7.821], [1.17, 4.668, 7.821], [1.17, 9.337, 7.821], [5.839, 14.005, 7.821], [5.839, 4.668, 7.821], [5.839, 9.337, 7.821], [3.497, 14.005, 7.821], [3.497, 4.668, 7.821], [3.497, 9.336, 7.821], [8.165, 14.005, 7.821], [8.165, 4.668, 7.821], [8.165, 9.336, 7.821], [2.334, 2.334, 7.857], [2.334, 7.002, 7.857], [2.334, 11.671, 7.857], [7.002, 2.334, 7.857], [7.002, 7.002, 7.857], [7.002, 11.671, 7.857], [0.0, 2.334, 8.978], [0.0, 7.003, 8.978], [0.0, 11.671, 8.978], [4.668, 2.334, 8.978], [4.668, 7.003, 8.978], [4.668, 11.671, 8.978], [2.33, 3.488, 10.135], [2.339, 8.161, 10.128], [2.35, 12.829, 10.139], [7.001, 3.497, 10.14], [7.0, 8.161, 10.135], [7.009, 12.841, 10.133], [2.342, 1.174, 10.139], [2.329, 5.836, 10.132], [2.348, 10.516, 10.135], [7.008, 1.184, 10.137], [6.996, 5.847, 10.138], [7.005, 10.517, 10.129], [0.01, 0.004, 10.154], [-0.005, 4.67, 10.162], [0.003, 9.335, 10.141], [4.676, -0.006, 10.16], [4.664, 4.673, 10.154], [4.673, 9.342, 10.134], [9.335, 2.336, 11.357], [9.313, 7.011, 11.362], [9.366, 11.669, 11.344], [4.665, 2.338, 11.355], [4.643, 7.003, 11.366], [4.706, 11.678, 11.389], [1.163, 13.984, 12.499], [1.093, 4.639, 12.556], [1.166, 9.341, 12.461], [5.83, 14.038, 12.496], [5.751, 4.689, 12.539], [5.789, 9.375, 12.465], [3.587, -0.013, 12.547], [3.501, 4.644, 12.477], [3.571, 9.314, 12.472], [8.243, 0.044, 12.518], [8.174, 4.688, 12.497], [8.192, 9.341, 12.466], [2.325, 2.318, 12.435], [2.308, 6.992, 12.41], [2.393, 11.666, 12.42], [6.998, 2.358, 12.436], [6.962, 7.01, 12.42], [7.035, 11.686, 12.414], [-0.002, 2.335, 13.588], [-0.024, 6.978, 13.603], [0.037, 11.688, 13.56], [4.649, 2.328, 13.564], [4.595, 6.974, 13.659], [4.766, 11.723, 13.729], [9.185, 18.761, 15.099], [9.393, 9.309, 14.857], [7.144, 10.538, 14.859], [9.462, 13.923, 15.082], [11.539, 17.513, 15.134], [11.683, 22.156, 14.784], [11.858, 12.863, 14.884], [14.208, 16.44, 15.952], [6.723, 19.846, 14.938], [14.045, 9.363, 14.954], [7.068, 15.16, 15.056], [6.944, 17.499, 14.657], [8.56, 21.268, 15.855], [6.841, 8.199, 14.531], [7.104, 12.868, 14.562], [9.22, 16.326, 15.892], [11.604, 19.819, 14.613], [10.006, 11.423, 15.808], [11.731, 15.207, 14.663], [13.829, 18.693, 14.982], [11.833, 10.502, 14.549], [14.147, 13.992, 15.046], [7.508, 16.976, 17.285], [9.927, 20.535, 17.458], [6.788, 21.834, 17.337], [8.562, 11.844, 17.469], [10.826, 15.5, 17.307], [12.299, 19.584, 17.18], [11.523, 10.558, 17.399], [13.029, 14.087, 17.27], [14.77, 18.672, 17.301], [13.852, 9.265, 17.451], [6.217, 12.779, 16.99], [7.752, 19.425, 17.314], [9.204, 9.234, 17.349], [6.645, 10.348, 17.344], [8.383, 14.409, 17.353], [10.116, 18.033, 17.4], [11.769, 22.054, 17.326], [10.798, 13.046, 17.38], [12.63, 17.199, 17.487], [13.959, 21.068, 16.159], [13.563, 11.558, 16.272], [5.913, 15.081, 17.494], [8.868, 18.898, 19.451], [10.566, 8.713, 19.451], [8.019, 9.986, 19.451], [9.717, 13.805, 19.451], [11.414, 17.625, 19.451], [13.112, 21.445, 19.451], [12.263, 12.532, 19.451], [13.961, 16.352, 19.451], [6.322, 20.171, 19.451], [14.81, 11.259, 19.451], [7.17, 15.079, 19.451], [6.746, 17.625, 19.451], [8.444, 21.445, 19.451], [5.897, 8.713, 19.451], [7.595, 12.532, 19.451], [9.292, 16.352, 19.451], [10.99, 20.172, 19.451], [10.141, 11.259, 19.451], [11.839, 15.079, 19.451], [13.536, 18.898, 19.451], [12.688, 9.986, 19.451], [14.385, 13.806, 19.451], [8.019, 16.988, 21.506], [9.717, 20.808, 21.506], [7.17, 22.081, 21.506], [8.868, 11.896, 21.506], [10.566, 15.715, 21.506], [12.263, 19.535, 21.506], [11.414, 10.622, 21.506], [13.112, 14.442, 21.506], [14.81, 18.262, 21.506], [13.961, 9.349, 21.506], [6.322, 13.169, 21.506], [7.595, 19.535, 21.506], [9.292, 9.349, 21.506], [6.746, 10.622, 21.506], [8.444, 14.442, 21.506], [10.141, 18.262, 21.506], [11.839, 22.081, 21.506], [10.99, 13.169, 21.506], [12.688, 16.988, 21.506], [14.385, 20.808, 21.506], [13.536, 11.896, 21.506], [5.897, 15.715, 21.506]]}, "work_of_adhesion_is_capped": "The calculated work to part is larger than the metal's own work of cohesion, so the work of adhesion is the latter. The work to part is the interface's, and a margin of under about 0.1 J/m² doesn't settle which would break first.", "notes_on_the_results": {"warnings": ["The first layer's atoms have moved sideways against one another by 0.8 Å in rms, so that layer has turned or rearranged under the rest of the film, and the results are for that structure. In PET-MAD this placing takes 2.83 J/m² to part, against a median of 2.80 for all 16.", "In every placing that PET-MAD tried, some atom left its layer, so this interface is not abrupt."]}, "run_times": ["search of a film's placings with PET-MAD (184 atoms): 168 s on 16 vCPUs (Intel Xeon).", "r²SCAN+rVV10 relaxation of a slab, 6 runs (88 to 184 atoms): 75 to 3,455 s each on 16 vCPUs (AMD EPYC, Intel Xeon)."]}